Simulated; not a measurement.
{"formula": "La4Sb2N2Se", "space_group": "C2/m", "property": "optical response and colour of a metal", "method": {"name": "r²SCAN+rVV10", "program": "dft", "known_error": "In our tests on 21 metals, its reflectance near 633 nm missed the measured one by 4 percentage points in the median, but by 19 to 28 in copper, TiN and AuAl₂, and in an earlier test by 38 in VN."}, "notes": ["The spectrum is that of independent particles, without local fields or spin–orbit coupling. The free electrons' damping isn't calculated, but taken as 0.1 eV. The transitions between bands are smeared by 0.1 eV, and their lifetimes, which would smooth peaks and dips, are left out.", "A reflectance is a flat surface's at normal incidence, and the colour is that of its mirror reflection in daylight. They and ε are means over polarisations. The film is free-standing and has that mean ε, and the sunlight is AM1.5G. The sphere is far smaller than the wavelength, and a value for a range is a mean over photon energy.", "r²SCAN+rVV10 misplaces the f levels of La, so the transitions from or to them are unreliable."], "caution": "The crystal's structure or ground state is in some doubt; see the notes after the results.", "structure": {"cell": {"a": 15.978, "b": 4.367, "c": 8.581, "beta": 118.79}, "sites": [["La", "4i", 0.2249, 0, 0.1405], ["La", "4i", 0.4784, 0, 0.2271], ["Sb", "4i", 0.1009, 0, 0.5647], ["N", "4i", 0.3241, 0, 0.013], ["Se", "2a", 0, 0, 0]], "relaxed_in": "r²SCAN+rVV10", "starting_structure": "a calculated one from the Alexandria database"}, "values": {"unscreened_plasma_energy_of_free_electrons_eV": null, "polarisation_of_plasmon_and_onset": "none, as they are those of the mean ε", "lowest_plasmon_eV": null, "interband_onset_eV": null, "reflectance_percent": {"450 nm": 34, "550 nm": 32, "633 nm": 29, "650 nm": 29}, "permittivity_at_633_nm": {"ε1": 10, "ε2": 3.1}, "interband_ε2": {"0.5 eV": 1.6, "0.75 eV": 1.3, "1 eV": 2.0, "1.25 eV": 2.0, "1.5 eV": 2.8, "2 eV": 3.2, "3 eV": 8.9, "5 eV": 7.7}, "colour_CIELAB": {"L*": 63, "a*": -1, "b*": -4, "C*": 4}, "sunlight_absorbed_by_an_opaque_piece_percent": 71, "daylight_through_a_10_nm_film_percent": 55, "width_of_hyperbolic_range_eV": 0.04, "absorption_of_a_small_sphere_in_water_um2_per_um3": {"400 to 700 nm": 6.4, "700 to 1350 nm": 2.1}, "mean_interband_ε2_from_800_to_2500_nm": 1.9}, "ground_state": {"method": "r²SCAN+rVV10", "program": "dft", "energy_above_hull_meV_per_atom": 44, "magnetic_order": "none"}, "notes_on_the_results": {"notes": ["In this method it is a semimetal, whose few free carriers depend on how the Fermi level is smeared. Their plasma energy comes out about 1.2 eV (1.5 along b, 1.1 perpendicular to the bc plane and 0.8 along c), which is too rough to count as a value, and the plasmon gets none either.", "Up to 8 eV, the mean ε₂ of the transitions between bands has a local peak of 11 at 3.5 eV. It is already over 1 at 0.3 eV, the lowest energy that is looked at, so no onset is given.", "At 633 nm, depending on the polarisation, the reflectance runs from 25 to 31%, a contrast of 7 points by the unrounded values.", "Between 0.5 and 5 eV, a small sphere of it in water absorbs with its most prominent peak at 0.50 eV, where its cross-section for each volume is 4.7 μm² per μm³ and ε is −2.2 + 4.0i for the polarisation that absorbs most. By 5 eV that cross-section has risen further, to 50. The sphere's plasmon needs ε₁ near −3.5 and a small ε₂.", "From 5.32 eV to 7.08 eV, ε₁ is negative for one polarisation and positive for another, and that is the widest of several such stretches. But to count as hyperbolic it has to be larger in size than ε₂ in both, and no such range is 0.05 eV wide. Within that stretch it comes nearest at 5.52 eV, where ε is −0.72 + 6.8i at 39° from a and 0.78 + 5.9i at 10° from c.", "The remaining notes are on the crystal's structure and ground state.", "The ground state's bands, in r²SCAN+rVV10, touch or overlap only slightly, and that functional can close a real gap."]}, "run_times": {"this_property": ["r²SCAN+rVV10 single point with independent-particle optics (9 atoms, 225 k-points, 171 bands, k·p interpolation between the k-points): 54 s on 16 vCPUs (AMD EPYC)."]}}